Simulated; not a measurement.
{"formula": "Cu3Zn", "space_group": "Pm-3m", "property": "surface energy and work function", "of": {"face": "(1 1 0)", "terminations": ["CuZn, with 2 Cu at 1.28 Å beneath it as cut", "2 Cu, with CuZn at 1.28 Å beneath it as cut"]}, "method": {"name": "r²SCAN on a slab", "program": "dft", "known_error": "In our r²SCAN tests, work functions were 0.2 eV too low on average and up to 0.7 (37 faces of 16 crystals), and five elements' mean surface energies within 21% of measurement; compounds' are untested."}, "notes": ["The surface stress is rough: in our test on one face of a metal, it went from 0.8 to 1.9 N/m with the mesh and the thickness.", "The cut breaks 32.3 Cu–Cu (2.56 Å) and 32.3 Cu–Zn (2.56 Å) bonds per nm², for the two new faces together.", "The slab's two sides differ, so its energy and stress are their means, and any pair of numbers is in the order of the terminations.", "The slab is bare and stoichiometric. A learned potential (PET-OMat) chose its cut and starting positions, from which r²SCAN relaxed it, with its middle held. A reconstruction may have been missed, and no other thickness was tried."], "structure": {"cell": {"a": 3.625}, "sites": [["Cu", "3c", 0, 0.5, 0.5], ["Zn", "1a", 0, 0, 0]], "relaxed_in": "r²SCAN", "starting_structure": "a calculated one from the Alexandria database", "slab": {"atoms": 24, "thickness_A": 15.4, "surface_cell": {"a": 3.62, "b": 5.13, "gamma": 90.0}}}, "values": {"mean_surface_energy_J_per_m2": 1.68, "work_function_eV": [4.09, 4.36], "mean_tensile_surface_stress_averaged_over_directions_N_per_m": 1.1, "outer_atoms_move_out_from_slab_middle_A": [{"Zn": -0.07, "Cu": -0.13}, {"Cu": -0.13}]}, "ground_state": {"method": "r²SCAN", "program": "dft", "energy_above_hull_meV_per_atom": 0, "magnetic_order": "none"}, "notes_on_the_results": {"notes": ["Another cut of this face gives 1.68 J/m²."]}, "run_times": {"this_property": ["The learned potential PET-OMat, first guess at the structure, which DFT may not use (4 atoms): 9 s on 4 vCPUs (AMD EPYC).", "The learned potential PET-OMat, screening and relaxations of candidate slabs, 3 runs (at most 112 atoms): from 23 s (1 face) to 60 s (8 faces) on 16 vCPUs (Intel Xeon), summing to 1.8 min.", "r²SCAN relaxation in a fixed cell, 4 runs (cell with vacuum): from 14 s (16 atoms, 100 k-points, 5 steps) to 47 s (24 atoms, 80 k-points, 4 steps) on 16 vCPUs, summing to 2.2 min.", "r²SCAN single point, 3 runs (cell with vacuum): from 14 s (28 atoms, 121 k-points) to 65 s (48 atoms, 88 k-points) on 16 vCPUs (AMD EPYC), summing to 2.2 min.", "r²SCAN single point, 5 runs: from 14 s (4 atoms, 4,050 k-points) to 67 s (8 atoms, 2,288 k-points) on 4 vCPUs (Intel Xeon), summing to 3.3 min.", "Together these used 1.9 vCPU-hours.", "These runs were for 4 cuts of its faces together."]}}